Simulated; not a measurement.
{"formula": "BiOI", "space_group": "P4/nmm", "property": "the gap in a hybrid made for molecules, with unscreened exchange at long range", "method": {"name": "a long-range corrected hybrid, starting from the crystal as relaxed in r²SCAN+rVV10", "program": "dft", "settings": {"hybrid": "CAM-B3LYP"}, "run_in": "CAM-B3LYP", "as_run": ["The DFT code calculated the crystal as relaxed in r²SCAN+rVV10, with no atom moved, in CAM-B3LYP, which has 19% exact exchange at short range and 65% at long range, with parameters fitted to molecules."], "in_general": "CAM-B3LYP (Yanai et al., 2004) and LC-ωPBE (Vydrov and Scuseria, 2006) lack a crystal's screening. Spin–orbit coupling and zero-point motion are left out. Allowing for those, in our tests CAM-B3LYP's gaps were 1 to 3 eV too wide in semiconductors and main-group oxides, and LC-ωPBE's 4 to 5, reaching 5 and 7 with partly filled d shells. CAM-B3LYP was within about 1 eV in alkali halides and alkaline-earth fluorides. The DFT code gives the levels and the moments. Our own scripts find the band edges, taking levels between the k-mesh's points from a like hybrid of shorter range.", "caveats": ["Spin–orbit coupling, which is left out, may narrow this gap. In our tests on 266 insulators with bismuth, pooled over methods from PBE and r²SCAN to hybrids and G₀W₀, it took 0.45 eV off the gap in the median, and up to 1.7."]}, "notes": ["The DFT code calculated the crystal as relaxed in r²SCAN+rVV10, with no atom moved, in CAM-B3LYP, which has 19% exact exchange at short range and 65% at long range, with parameters fitted to molecules."], "structure": {"origin_choice": 2, "cell": {"a": 3.99, "c": 9.239}, "sites": [["Bi", "2c", 0.25, 0.25, 0.1319], ["O", "2a", 0.75, 0.25, 0], ["I", "2c", 0.25, 0.25, 0.6689]], "relaxed_in": "r²SCAN+rVV10", "starting_structure": "a measured one from the Crystallography Open Database"}, "values": {"band_gap_by_CAM-B3LYP_in_eV": 4.87}, "notes_on_the_results": {"notes": ["Band gap (CAM-B3LYP): 4.87 eV, indirect, from a point near k = (0.42, 0, 0.5) to Z. The least direct gap is 5.19 eV, at Z. Spin–orbit coupling, which is left out, may narrow this gap. In our tests on 266 insulators with bismuth, pooled over methods from PBE and r²SCAN to hybrids and G₀W₀, it took 0.45 eV off the gap in the median, and up to 1.7. r²SCAN+rVV10's own gap is 1.90 eV, and its least direct gap is 2.18 eV. Here k is in the reciprocal axes of the conventional cell."]}, "run_times": {"this_calculation": ["CAM-B3LYP single point (6 atoms, 64 k-points): 19 s on 16 vCPUs (Intel Xeon).", "The DFT code, double-range-separated hybrid single point with band energies (6 atoms, 64 k-points, bands at 2 k-points): 17 s on 16 vCPUs (AMD EPYC).", "Together these used 9.6 vCPU-minutes."]}}